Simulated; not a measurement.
{"material": "amorphous SiO₂/largely crystalline HfO₂ with an oxide layer of 75% Zr and 25% Pm", "family": "dipole layers between amorphous silica and largely crystalline hafnia", "design": {"dopant": "Zr", "codopant": "Pm", "share": 25}, "added_cations_1e14_per_cm2": {"Pm": 1.81, "Zr": 5.44}, "method": "Learned potentials made this structure. NEP89 quenched the two films, and PET-MAD relaxed them, and then, with every mass set to 25 u, melted the middle of the stack at 5000 K, held it at 3200 K for 4.5 ps, cooled it to 1400 K in 9 ps and then to 100 K, and relaxed it. r²SCAN in our DFT code at 500 eV (PAW, Γ point, dipole correction) then relaxed it for up to 12 steps, towards 0.12 eV/Å. Atoms tagged 0 stayed where the potentials put them, and those tagged 2 moved as one body. The undoped stacks' and crystalline oxides' values were calculated beforehand in our DFT code, with the same PAW files. A threshold shift is the vacuum step of a blank, which is the same stack with a layer of HfO₂, less this stack's. The learned potential is poor for open 4f shells, so it melted La in place of Pm, and only the DFT relaxation tells the two apart. There Pm is trivalent, with its 4f electrons held in the core, so their levels are left out of the gap.", "check_against_measurements": "This method missed its check: for six elements, differences between mean shifts were 0.32 V off, where 0.25 was allowed and predicting no change gives 0.44. That supports a large change's direction, and not its size. The other quantities are unchecked. No measured shift was compared for Pm. No measured shift was compared for Zr.", "limits": "There is no silicon channel, gate metal or fixed charge, and the layer was put at the interface by hand. The potentials have no explicit long-range electrostatics. PET-MAD's energies favour large dipoles more than r²SCAN's do, so it probably exaggerates differences between layers. The slab's free faces can set its gap. The melt's height is fixed by an assumed volume for each oxide, which the added thickness mostly repeats.", "note": "This is one small glass. Its step scatters from glass to glass by 0.6 to 1.2 V, depending on the layer, so only the mean of many is a prediction. A state's shares are as our DFT code divides it among the atoms, and another division would give other shares.", "caution": "Some of these results are doubtful; see the notes after them.", "zero_of_the_shifts": "The blank only adds HfO₂ to HfO₂, which should shift nothing, yet its vacuum step lies 0.26 ± 0.05 V from that of the stack with no layer, for an unknown cause. So the zero of these shifts is unsure by about that much, and those from the blank were mostly more negative than the measured ones. This layer's mean shift is negative from the blank and positive from the stack with no layer, so the calculation doesn't show which way it moves a threshold.", "threshold_shift_of_all_cells_V": {"mean": -0.224, "standard_error": 0.069, "cells": 126, "mean_from_the_stack_with_no_layer": 0.037}, "r2SCAN": {"vacuum_step_hafnia_less_silica_eV": -1.132, "slab_gap_eV": 4.313, "highest_filled_state_shares": {"O": 0.95, "Si": 0.0, "Hf": 0.05, "Zr": 0.0, "Pm": 0.0}, "lowest_empty_state_shares": {"O": 0.4, "Si": 0.01, "Hf": 0.23, "Zr": 0.33, "Pm": 0.02}, "threshold_shift_V": -0.486, "largest_force_left_eV_per_angstrom": 0.297, "dopants": {"Pm": {"effective_coordination_number": 5.49, "oxygen_bond_angstrom": 2.379, "share_of_its_oxygens_on_Si": 0.4, "share_of_its_oxygens_on_Hf": 0.6}, "Zr": {"effective_coordination_number": 5.54, "oxygen_bond_angstrom": 2.081, "share_of_its_oxygens_on_Si": 0.46, "share_of_its_oxygens_on_Hf": 0.5}}, "Si_O_Si_bridges": 39, "oxygens_on_one_Si": 18, "O_O_bonds": 0}, "structure_from_the_learned_potentials": {"cell_angstrom": [10.5, 10.5, 30.0], "elements": "O O O O O O Si Si O Si Si O Si Si O O O Si O O O O O Si O Si O O O O O O Si O O Si Si Si O Si O O O O Si O O O Si O O Si Si Si O Si O O O Si O Si O O O Si O O O Si O O O Hf O Hf O O Hf O O O O O Hf Hf O O O O O O Hf O Hf O O O O Hf O O O O O O Hf Hf Hf Hf O O Hf O O O Hf Hf O O O Hf O O O Hf Hf Hf O Hf O O O Hf Hf O O Hf O O O O O Hf O O Zr Zr Zr Zr Pm O O O O O O O O Zr Pm Zr O O O O O", "tags": "01001011010111000000111110000110010111011001010100001110001000111111111121122112221212221211211211112221111212112222212221212222212112111211211111111111111111111111111", "positions_angstrom": [[6.141, 8.973, 7.771], [0.544, 1.391, 12.858], [9.391, 1.949, 9.531], [10.166, 5.298, 6.725], [1.156, 7.755, 10.28], [6.963, 2.756, 8.884], [8.395, 3.232, 9.684], [1.485, 1.738, 20.803], [1.742, 6.793, 5.953], [8.258, 9.713, 12.584], [8.683, 5.002, 7.331], [8.63, 0.381, 11.521], [0.209, 5.424, 14.674], [6.169, 5.392, 14.552], [5.403, 3.307, 6.926], [3.148, 7.397, 8.13], [1.824, 9.548, 8.454], [3.17, 6.574, 6.725], [3.683, 3.306, 8.904], [4.172, 9.455, 9.521], [9.716, 9.064, 12.917], [9.612, 5.425, 15.881], [9.936, 5.022, 13.293], [3.859, 2.825, 10.454], [1.501, 0.608, 19.628], [0.199, 6.823, 6.476], [8.494, 9.266, 7.047], [4.538, 7.1, 5.997], [6.724, 8.22, 5.476], [4.54, 1.358, 10.566], [3.014, 1.087, 13.415], [7.877, 6.436, 7.11], [0.592, 8.653, 9.041], [2.496, 2.699, 11.415], [10.077, 9.801, 9.525], [9.023, 0.416, 9.97], [1.771, 6.44, 11.028], [7.148, 6.901, 11.976], [7.638, 0.006, 9.286], [9.573, 5.1, 11.7], [6.59, 6.183, 15.968], [3.407, 5.007, 6.977], [8.854, 4.558, 8.905], [0.525, 5.343, 10.971], [5.357, 8.448, 6.414], [0.712, 6.991, 14.746], [4.016, 9.436, 6.756], [4.58, 9.707, 12.191], [8.147, 7.855, 6.265], [7.968, 3.675, 6.646], [6.979, 1.038, 6.938], [7.304, 10.127, 7.759], [3.948, 10.337, 10.858], [4.771, 5.533, 10.363], [2.241, 6.72, 12.536], [4.506, 4.257, 7.893], [0.11, 7.644, 7.878], [5.345, 5.358, 8.806], [8.556, 6.338, 11.386], [3.329, 9.028, 8.205], [9.567, 7.525, 5.498], [6.842, 2.643, 7.274], [8.69, 3.758, 11.227], [1.344, 2.175, 15.306], [7.295, 8.514, 12.058], [0.09, 1.651, 14.422], [4.766, 4.035, 11.113], [10.296, 0.28, 15.381], [5.821, 6.513, 11.098], [2.019, 1.284, 12.164], [3.189, 5.932, 10.338], [2.312, 0.09, 11.114], [10.279, 3.631, 24.522], [3.145, 9.982, 18.784], [9.481, 8.278, 17.943], [10.278, 10.322, 22.997], [5.028, 9.203, 22.709], [8.71, 5.678, 18.578], [5.208, 5.55, 20.18], [5.027, 6.481, 22.51], [5.028, 3.952, 22.7], [6.776, 3.632, 24.519], [4.321, 3.157, 16.395], [8.528, 9.207, 22.704], [4.961, 1.275, 16.812], [6.778, 5.07, 22.99], [10.28, 6.438, 24.462], [10.276, 1.188, 24.474], [7.987, 10.195, 18.991], [1.527, 9.202, 22.705], [4.548, 8.534, 18.669], [5.024, 6.008, 18.301], [1.527, 7.729, 24.094], [5.021, 3.605, 19.693], [1.109, 1.236, 17.157], [8.529, 3.957, 22.708], [5.194, 1.252, 14.7], [1.973, 8.394, 19.675], [7.162, 1.079, 16.486], [8.599, 1.192, 20.317], [5.036, 1.231, 22.513], [8.528, 6.484, 22.507], [3.275, 8.878, 24.524], [4.68, 7.985, 14.698], [3.69, 10.466, 20.77], [1.532, 9.701, 17.529], [8.484, 6.779, 16.831], [1.528, 2.483, 24.098], [8.478, 6.567, 20.415], [5.027, 7.731, 24.097], [10.132, 7.737, 20.45], [8.942, 8.415, 15.573], [10.28, 5.068, 22.991], [3.278, 6.435, 24.466], [1.532, 6.479, 22.508], [10.276, 8.879, 24.521], [3.278, 10.316, 22.996], [8.474, 9.936, 16.978], [6.777, 6.438, 24.465], [6.778, 8.88, 24.522], [8.529, 1.236, 22.513], [4.761, 1.771, 20.508], [1.53, 3.95, 22.704], [8.438, 2.837, 19.289], [3.279, 3.629, 24.521], [3.279, 5.068, 22.991], [8.527, 7.734, 24.092], [5.029, 2.484, 24.095], [3.28, 1.187, 24.465], [10.06, 4.001, 19.17], [1.524, 1.23, 22.516], [6.766, 7.616, 20.271], [6.686, 0.416, 20.911], [6.778, 10.322, 22.998], [0.177, 9.339, 19.22], [10.036, 10.382, 20.901], [9.887, 0.54, 18.005], [8.528, 2.484, 24.099], [3.242, 5.58, 20.768], [10.187, 5.219, 20.881], [6.782, 1.189, 24.473], [5.215, 0.694, 18.792], [6.899, 8.527, 17.399], [1.417, 6.6, 20.388], [0.083, 2.527, 20.648], [1.732, 4.81, 14.777], [6.259, 9.338, 19.459], [4.149, 9.91, 14.178], [2.909, 6.858, 14.444], [4.975, 7.611, 16.825], [3.058, 4.538, 17.839], [2.284, 9.017, 14.342], [6.53, 3.792, 14.502], [3.062, 1.316, 17.673], [9.197, 2.424, 14.463], [7.568, 0.052, 13.784], [1.164, 5.496, 18.789], [2.875, 2.537, 20.694], [0.832, 3.053, 17.961], [7.262, 1.867, 14.625], [3.579, 3.253, 14.261], [0.206, 8.894, 14.549], [4.552, 5.425, 14.246], [6.981, 6.213, 13.422], [3.227, 6.619, 16.482], [4.38, 9.877, 16.396], [7.014, 5.119, 20.931]]}, "structure_after_r2SCAN": {"cell_angstrom": [10.5, 10.5, 30.0], "elements": "O O O O O O Si Si O Si Si O Si Si O O O Si O O O O O Si O Si O O O O O O Si O O Si Si Si O Si O O O O Si O O O Si O O Si Si Si O Si O O O Si O Si O O O Si O O O Si O O O Hf O Hf O O Hf O O O O O Hf Hf O O O O O O Hf O Hf O O O O Hf O O O O O O Hf Hf Hf Hf O O Hf O O O Hf Hf O O O Hf O O O Hf Hf Hf O Hf O O O Hf Hf O O Hf O O O O O Hf O O Zr Zr Zr Zr Pm O O O O O O O O Zr Pm Zr O O O O O", "tags": "01001011010111000000111110000110010111011001010100001110001000111111111121122112221212221211211211112221111212112222212221212222212112111211211111111111111111111111111", "positions_angstrom": [[6.141, 8.973, 7.771], [0.436, 1.533, 12.663], [9.391, 1.949, 9.531], [10.166, 5.298, 6.725], [1.147, 7.742, 10.268], [6.963, 2.756, 8.884], [8.394, 3.23, 9.684], [1.237, 1.906, 20.656], [1.742, 6.793, 5.953], [8.177, 9.778, 12.626], [8.683, 5.002, 7.331], [8.59, 0.4, 11.525], [0.102, 5.597, 14.667], [5.998, 5.498, 14.549], [5.403, 3.307, 6.926], [3.148, 7.397, 8.13], [1.824, 9.548, 8.454], [3.17, 6.574, 6.725], [3.683, 3.306, 8.904], [4.172, 9.455, 9.521], [9.631, 9.236, 13.106], [9.484, 5.66, 15.841], [9.968, 5.017, 13.28], [3.87, 2.866, 10.453], [1.277, 0.779, 19.462], [0.199, 6.823, 6.476], [8.494, 9.266, 7.047], [4.538, 7.1, 5.997], [6.724, 8.22, 5.476], [4.547, 1.399, 10.548], [2.863, 1.185, 13.378], [7.877, 6.436, 7.11], [0.592, 8.653, 9.041], [2.49, 2.78, 11.375], [10.077, 9.801, 9.525], [9.018, 0.416, 9.983], [1.732, 6.39, 10.961], [7.096, 6.942, 11.971], [7.638, 0.006, 9.286], [9.538, 5.1, 11.698], [6.406, 6.324, 15.939], [3.407, 5.007, 6.977], [8.854, 4.558, 8.905], [0.466, 5.323, 10.913], [5.357, 8.448, 6.414], [0.579, 7.148, 14.526], [4.016, 9.436, 6.756], [4.543, 9.779, 12.159], [8.147, 7.855, 6.265], [7.968, 3.675, 6.646], [6.979, 1.038, 6.938], [7.304, 10.127, 7.759], [3.925, 10.39, 10.821], [4.754, 5.556, 10.348], [2.211, 6.63, 12.466], [4.506, 4.257, 7.893], [0.11, 7.644, 7.878], [5.345, 5.358, 8.806], [8.508, 6.334, 11.432], [3.329, 9.028, 8.205], [9.567, 7.525, 5.498], [6.842, 2.643, 7.274], [8.657, 3.761, 11.226], [1.114, 2.467, 15.084], [7.299, 8.544, 12.036], [-0.093, 1.843, 14.195], [4.783, 4.067, 11.112], [10.156, 0.551, 15.249], [5.781, 6.571, 11.063], [1.944, 1.365, 12.075], [3.155, 5.893, 10.274], [2.29, 0.174, 11.038], [10.009, 3.84, 24.388], [2.86, 10.092, 18.606], [9.045, 8.429, 18.119], [10.007, 10.53, 22.863], [4.758, 9.412, 22.576], [8.472, 5.834, 18.484], [4.876, 5.498, 19.956], [4.757, 6.69, 22.376], [4.758, 4.161, 22.566], [6.506, 3.841, 24.386], [3.939, 3.338, 16.325], [8.257, 9.416, 22.57], [4.719, 1.51, 16.7], [6.507, 5.279, 22.856], [10.01, 6.646, 24.328], [10.005, 1.397, 24.34], [7.574, 10.57, 18.798], [1.256, 9.411, 22.571], [4.322, 8.696, 18.537], [4.635, 6.114, 18.122], [1.257, 7.938, 23.96], [4.863, 3.633, 19.517], [0.816, 1.43, 16.974], [8.258, 4.166, 22.574], [4.976, 1.52, 14.594], [1.747, 8.529, 19.493], [6.951, 1.27, 16.348], [8.333, 1.426, 20.165], [4.765, 1.44, 22.379], [8.257, 6.693, 22.374], [3.004, 9.086, 24.39], [4.594, 8.1, 14.58], [3.455, 10.57, 20.6], [1.174, 9.792, 17.334], [8.264, 6.962, 16.804], [1.257, 2.692, 23.965], [8.273, 6.846, 20.283], [4.757, 7.94, 23.963], [9.987, 7.929, 20.459], [8.919, 8.597, 15.691], [10.01, 5.277, 22.857], [3.008, 6.644, 24.332], [1.262, 6.688, 22.374], [10.006, 9.088, 24.387], [3.007, 10.525, 22.862], [8.178, 10.139, 16.922], [6.507, 6.647, 24.331], [6.508, 9.089, 24.389], [8.258, 1.445, 22.379], [4.496, 1.885, 20.386], [1.259, 4.158, 22.57], [8.194, 3.058, 19.129], [3.009, 3.838, 24.387], [3.008, 5.276, 22.857], [8.257, 7.943, 23.958], [4.759, 2.693, 23.961], [3.01, 1.396, 24.331], [9.827, 4.199, 19.028], [1.254, 1.438, 22.382], [6.744, 8.09, 20.303], [6.401, 0.668, 20.786], [6.508, 10.531, 22.864], [-0.069, 9.485, 19.144], [9.756, 10.594, 20.744], [9.633, 0.679, 17.901], [8.258, 2.692, 23.965], [2.973, 5.692, 20.671], [9.954, 5.404, 20.741], [6.512, 1.398, 24.339], [4.866, 0.871, 18.636], [6.681, 8.659, 17.276], [1.198, 6.753, 20.267], [-0.151, 2.709, 20.474], [1.638, 5.031, 14.978], [5.963, 9.575, 19.38], [4.074, 10.061, 14.116], [2.811, 7.041, 14.321], [4.819, 7.803, 16.709], [2.596, 4.989, 17.325], [2.215, 9.149, 14.253], [6.405, 3.925, 14.536], [2.766, 1.282, 17.303], [8.971, 2.533, 14.166], [7.335, 0.098, 13.748], [0.891, 5.711, 18.627], [2.637, 2.677, 20.589], [0.579, 3.247, 17.763], [7.06, 2.001, 14.486], [3.302, 3.36, 14.225], [0.184, 9.08, 14.716], [4.373, 5.495, 14.28], [6.836, 6.291, 13.416], [2.931, 7.039, 16.362], [4.362, 10.032, 16.228], [6.709, 5.458, 20.758]]}, "notes_on_the_results": {"known_limit": "Where our DFT code holds a lanthanide's 4f shell in the core, it uses pslibrary's PAW files with an added f projector. That projector was set by agreement with VASP, so a repeat in VASP isn't wholly independent. "}, "run_times": ["melt and quench of 2 cells with the learned potential PET-MAD, 64 runs (167 atoms): 2,367 to 5,759 s each on 4 vCPUs (AMD EPYC, Intel Xeon).", "r²SCAN relaxation in our DFT code, 127 runs (167 atoms): 127 to 958 s each on 16 vCPUs (AMD EPYC, Intel Xeon).", "HSE06 single point in our DFT code, 4 runs (167 atoms): 510 to 1,216 s each on 16 vCPUs (AMD EPYC, Intel Xeon)."]}